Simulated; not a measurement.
{"formula": "Mg5O4(OH)2", "space_group": "P-3m1", "property": "effective masses", "method": {"name": "r²SCAN+rVV10 without spin–orbit coupling or phonons, as the bare bands' conductivity masses, averaged over each edge's carriers at 300 K", "program": "The DFT code and BoltzTraP2 26.3.1", "known_error": "In our tests against HSE06 with spin–orbit coupling, r²SCAN's mean masses were 8% off for the electrons of 12 semiconductors and 13% off for the holes of nine, which were mostly too light."}, "notes": ["A carrier's mass is the harmonic mean over directions.", "The distance to the next band is the least at one k-point, among the states within 0.1 eV of the edge.", "Values are capped at 50 mₑ. A heavier mass is only rough, and the interpolation's noise can make it far too light.", "The remaining notes are on the crystal's structure and ground state.", "The gap in r²SCAN+rVV10 is typically 20 to 30% too narrow, by our tests."], "structure": {"cell": {"a": 3.002, "c": 14.545}, "sites": [["Mg", "1a", 0, 0, 0], ["Mg", "2d", "1/3", "2/3", 0.1659], ["Mg", "2d", "1/3", "2/3", 0.6676], ["O", "2c", 0, 0, 0.2489], ["O", "2d", "1/3", "2/3", 0.4054], ["O", "2d", "1/3", "2/3", 0.9171], ["H", "2d", "1/3", "2/3", 0.4713]], "relaxed_in": "r²SCAN+rVV10", "starting_structure": "a calculated one from the Materials Project"}, "values": {"electron_mass_mₑ": 0.58, "electron_masses_by_direction_mₑ": {"in the ab plane": 0.51, "along c": 0.82}, "electron_density_of_states_mass_mₑ": 0.56, "effective_density_of_conduction_states_at_300_K_per_cm3": 1.1e+19, "conduction_bottom_at": "Γ", "distance_to_the_next_conduction_band_eV": 1.09, "hole_mass_mₑ": 2.8, "hole_masses_by_direction_mₑ": {"in the ab plane": 1.9, "along c": "over 50"}, "hole_density_of_states_mass_mₑ": 4.8, "effective_density_of_valence_states_at_300_K_per_cm3": 2.6e+20, "valence_top_at": "Γ", "distance_to_the_next_valence_band_eV": 0.0}, "ground_state": {"method": "r²SCAN+rVV10", "program": "dft", "energy_above_hull_meV_per_atom": 17, "magnetic_order": "none"}, "notes_on_the_results": {"notes": ["Holes, whose edge lies at Γ: 1.89 mₑ in the ab plane and 740 along c, with a harmonic mean of 2.83. Their density-of-states mass, with all bands and valleys, is 4.75 mₑ. Two bands meet at the edge, to within 5 meV."]}, "run_times": {"this_property": ["r²SCAN+rVV10 single point with band energies, 2 runs (13 atoms, 128 k-points): 7 s (bands at 62 k-points) and 7 s (bands at 74 k-points) on 4 vCPUs (AMD EPYC).", "r²SCAN+rVV10 single point with band energies, 3 runs (13 atoms, 128 k-points): from 4 s to 8 s (both of those: bands at 320 k-points) on 16 vCPUs (AMD EPYC), summing to 17 s.", "BoltzTraP2, band interpolation and Boltzmann transport (13 atoms, 8 bands, 222 irreducible k-points): 7 s on 4 vCPUs (AMD EPYC).", "Together these used 5.9 vCPU-minutes."]}}